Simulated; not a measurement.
{"material": "amorphous Si oxynitride with 18% N", "nominal_atomic_percent": {"N": 11.65, "O": 53.07, "Si": 35.28}, "how_its_cells_were_made": "The learned potential PET-MAD-S 1.6 cooled 6 melts of about 102 atoms (starting temperature 3800 to 4500 K) at 84 to 99 K/ps, with its pressure corrected to DFT's, to 45% of their starting temperature, and then to 300 K in a few ps. VASP, in r²SCAN+rVV10 without spin, then relaxed each glass's atoms and volume at 0 K. Springs kept the hot anions from pairing. So fast a quench leaves more disorder than a real glass has, and the composition may really crystallise or unmix.", "cells": 6, "density": {"method": "The volume that VASP's r²SCAN+rVV10 gave after the learned potential's quench.", "known_error": "It was 4% from the measured density (root mean square) in 45 oxide glasses and dense films.", "g_per_cm3": 2.42}, "thermal_conductivity": {"method": "Calculated by the harmonic theory of Allen and Feldman, in r²SCAN+rVV10 without spin, by our plane-wave PAW DFT code. That relaxed each cell's atoms again at its volume, to 0.003 eV/Å, and found its force constants by perturbation theory, at 500 eV and Γ. They were interpolated to 4×4×4 wavevectors, with the long-ranged forces of the Born charges. A mode's diffusivity sums its couplings to the others by the heat flux, and we gave that sum's delta function a Gaussian's standard deviation of 1.5 to 1.6 meV, which is four spacings of the lower half of the modes. The modes have Bose–Einstein statistics, and the structure is frozen at every temperature. Anharmonicity, the long free paths of sound waves, any electrons' heat and a film's interfaces are left out.", "known_error": "It usually reads low, and it failed its check on films. For about 55 bulk oxide glasses at room temperature, it gave a median 0.8 of the measured value, and 0.65 to 1.1 for eight in ten. About a quarter of those were measured as diffusivities, which we multiplied by our own heat capacities. For 19 oxide and nitride films the median was 0.8 too, but that range was 0.5 to 1.6, and it predicted the changes between one laboratory's films no better than assuming none. In–Zn and In–Ga–Zn oxides read 0.45 to 0.75, and no oxide of Hf or Zr could be checked. Other temperatures are nearly unchecked, and the cold values can be much lower still, as Si₃N₄'s was at 100 K.", "numerical_tests": "In tests on three to fourteen oxide cells each, other k-points, a higher cutoff or HSE06 moved the value at 300 K by under 2%. Twice the atoms moved Al₂O₃'s by 2%, and SiO₂'s by −1 ± 8%. VASP's force constants, with our own sum, agreed within 3% in two cells.", "at_300_k_w_per_m_k": 1.0, "its_standard_error_over_the_cells": 0.03, "by_cell_at_300_k_w_per_m_k": {"1": 1.03, "2": 1.02, "3": 1.04, "4": 0.856, "5": 1.01, "6": 1.05}, "thermal_diffusivity_at_300_k_mm2_per_s": 0.572, "by_temperature_w_per_m_k": {"100 K": 0.453, "150 K": 0.661, "200 K": 0.81, "250 K": 0.919, "300 K": 1.0, "400 K": 1.11, "500 K": 1.19, "600 K": 1.23}}, "minimum_thermal_conductivity": {"method": "Cahill and Pohl's formula, for comparison, with the speeds of sound from Voigt's averages of VASP's r²SCAN+rVV10 elastic constants. For those a learned potential proposed how the ions follow a strain.", "known_error": "For about 75 oxides and nitrides, the value at 300 K was a median 1.0 times the measured one, and 0.7 to 1.6 for eight in ten. Such cells' Young's moduli average about a fifth under the measured ones, so the speeds are probably a tenth low.", "longitudinal_and_transverse_speeds_km_per_s": [6.86, 4.04], "at_300_k_w_per_m_k": 1.2, "at_high_temperature_w_per_m_k": 1.4}, "thermodynamics": {"method": "Our harmonic sums over the same r²SCAN+rVV10 modes of our DFT code, at constant volume.", "known_error": "They weren't checked against measurements. They leave out anharmonicity, expansion, the glass transition and the configurational entropy.", "heat_capacity_j_per_g_k": {"100 K": 0.235, "150 K": 0.386, "200 K": 0.517, "250 K": 0.628, "300 K": 0.723, "400 K": 0.868, "500 K": 0.967, "600 K": 1.03}, "vibrational_entropy_at_300_k_j_per_k_and_mole_of_atoms": 12.9, "zero_point_energy_mev_per_atom": 106.0}, "vibrations": {"method": "Our sums over the same harmonic r²SCAN+rVV10 modes and Allen–Feldman diffusivities of our DFT code, with the cells pooled. A participation ratio is 1 where all atoms share a mode's energy equally.", "known_error": "They weren't checked against measurements. In four cells of various glasses, VASP's wavenumbers agreed within about 5 cm⁻¹ (root mean square). So small a cell describes the lowest band poorly, and overstates a localised mode's participation ratio.", "columns": ["per cent of the modes", "their mean diffusivity in mm²/s", "per cent of the conductivity at 300 K", "their mean participation ratio at Γ", "per cent of the infrared intensity at Γ, by the Born charges of every cell"], "by_wavenumber_per_cm": {"0 to 100": [4.3, 1.053, 13.5, 0.43, 0.0], "100 to 200": [10.5, 0.837, 25.2, 0.51, 0.2], "200 to 300": [11.8, 0.711, 22.5, 0.47, 0.9], "300 to 400": [13.6, 0.538, 17.6, 0.49, 3.9], "400 to 500": [11.7, 0.37, 9.1, 0.45, 9.0], "500 to 600": [5.8, 0.349, 3.5, 0.42, 3.6], "600 to 700": [5.3, 0.404, 3.1, 0.36, 2.5], "700 to 800": [7.5, 0.291, 2.5, 0.32, 5.4], "800 to 900": [7.3, 0.159, 1.1, 0.22, 12.0], "900 to 1000": [5.6, 0.129, 0.5, 0.13, 20.7], "1000 to 1100": [7.3, 0.206, 0.7, 0.19, 26.4], "1100 to 1200": [6.3, 0.273, 0.6, 0.19, 10.6], "1200 to 1300": [2.4, 0.206, 0.1, 0.08, 3.4], "1300 to 1400": [0.4, 0.076, 0.0, 0.02, 1.3]}}, "dielectric_response": {"method": "Perturbation theory in r²SCAN+rVV10 by our DFT code, on a shifted 2×2×2 mesh, with the ions' part from the harmonic modes at Γ. One soft mode can dominate that part in a cell, so these are medians over every cell.", "known_error": "These weren't themselves checked against measurements. In 356 oxide cells both constants were a median 2% above those of a method in VASP, whose static constant erred by about 25% against measured oxides. That one was 1.6 to 1.8 times too high for five of nine films with much La or Zr, and only 0.4 to 0.6 of the four highest measured constants, those of Nb₂O₅, SrTa₂O₆, LaLuO₃ and a bismuth borate.", "electronic_dielectric_constant": 2.47, "static_dielectric_constant": 4.57, "mean_born_charges_e": {"N": -1.99, "O": -1.7, "Si": 3.21}}, "run_times": ["r²SCAN+rVV10 relaxation, perturbation theory with a field and Allen–Feldman sums in our DFT code, 6 runs (102 atoms): 366 to 513 s each on 16 vCPUs (AMD EPYC)."]}